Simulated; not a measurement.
{"fragment": "N2H4", "formula": "H4N2", "covered_by": "F*, 12 in the cell, or 10.8 a nm²", "face": "Mo(321)", "about": "Part of a network of reactions for the thermal atomic layer deposition of Mo on itself. The slab was cut from the crystal at rev-vdW-DF2's lattice (a = 3.149 Å), and is 8.2 Å thick, with its lowest 45% of atoms held. It has narrow (110) terraces, between close-packed steps. In rev-vdW-DF2's tests of this slab with Cl, CO and an adatom, a finer k-mesh than the energies' moved an energy of adsorption by up to 0.02 eV (0.9%), a wider cell (where the site was the same) by 0.010 eV (0.5%), and more held layers by 0.007 eV (0.4%), where the percentages are of those energies' mean size.", "method": "Plane-wave PAW DFT in our DFT code. rev-vdW-DF2 made the structures and vibrations, from starts that learned potentials proposed, and r²SCAN+rVV10, optB88-vdW and RPBE are single points on those structures. optB88-vdW is close kin to rev-vdW-DF2, so their agreement shows little. RPBE has no dispersion, so it binds large fragments too weakly, to the slab and to each other. A star marks what is adsorbed. Energies are electronic, with no zero-point energy unless they say so. PET-MAD ran with D3 dispersion. The slab is Mo66, with its lowest 30 atoms held, in a cell of 1.11 nm² by 25 Å, with a dipole correction. Its k-mesh is 2×2 shifted for structures and 3×3 for energies, which are extrapolated from a Gaussian smearing of 0.2 eV. Each energy had a search for lower electronic states. rev-vdW-DF2's also tested for a magnet, and the other methods have spin only where it found one. In a bond or a structure the slab's atoms are marked (s) and the layer's (l), and z is from the slab's highest atom under the layer alone. Atoms count as bonded within 1.22 times the sum of their covalent radii plus 0.1 Å, and hollows of different stacking aren't told apart. Wavenumbers are with the slab held still, so by the reduced mass the stretch of a bond to one of its atoms is too low, by up to about half where that atom is much the lighter. The layer is held still too, so the stretch of a heavy atom's bond to one of its light atoms can be several times too low. The layer's copies are spectators, and whatever the equation names is added to them. Every structure has that same count, which stay whole on the slab but are arranged anew, and its energy is taken against the layer alone, as its own search arranged it, which needn't be the lowest way. What is added can squeeze the spectators into the rest of a small cell, which can cost more than on a wide face at this coverage. Only a metal atom that is added, bare or in a complex, may bond to spectators, and not if one of its ligands is their like. Any other bond to one counts as another species, and so as another step. Whether such a layer would form, or last at a process's temperature, isn't tested here.", "the_layer_alone_in_rev-vdW-DF2": {"copies_by_their_bonds": {"F to 2 Mo": 6, "F to 3 Mo": 6}}, "known_errors": ["Against 9 binding energies of H, O and small molecules on Ru, Rh and Ir, derived from measurements, the mean absolute error was 0.33 eV (29% of the mean size) in rev-vdW-DF2, 0.49 (43%) in r²SCAN+rVV10, 0.33 (29%) in optB88-vdW and 0.29 (25%) in RPBE. In rev-vdW-DF2, all of them were too strong. RPBE's error is mostly that of NH₃ and two alkanes, which it binds too weakly or not at all. In rev-vdW-DF2, 7 differences between them of over 0.2 eV (0.61 on average) were 25% off, and 100% had the right sign. So rev-vdW-DF2 missed our pass mark (0.2 eV and 25%, with differences under 50% off and 85% right in sign). Trends between faces are barely tested. No measured case had a halogen, a precursor or a large ligand, or was on Mo or a compound.", "That check is of clean faces. Among spectators only two values were checked, water's binding among O on Ru and CO's barrier to burning among O on Rh (with 0.44 of a layer, against the measured 0.5), and the mean absolute error was 0.18 eV (20% of the mean size) in rev-vdW-DF2, 0.33 (37%) in r²SCAN+rVV10, 0.18 (21%) in optB88-vdW and 0.27 (30%) in RPBE. These are too few for a pass.", "A lower arrangement may exist. A fragment that is no step's reactant has seldom had such a start.", "Of 161 random states and tops on covered faces, a search twice as long from another seed found one lower by over 0.1 eV for 29 (18%), by 1.12 eV at most, and only a higher one for 25. It found one for 1 of the 2 that had none.", "In 14 random cases with no spin in the narrower cells, VASP's r²SCAN+rVV10 gave the saddles' heights over their two ends within 0.008 eV of this program's on average (1.0% of their mean size), and 0.04 eV at worst."], "search": "The learned potential PET-MAD relaxed 68 starts, and then 32 changes to the lowest. Another learned potential relaxed the lowest again. DFT relaxed 5 of the proposed structures.", "reaction": "N2H4(g) → N2H4*", "its_energy_eV": {"covered": {"rev-vdW-DF2": -1.39, "r²SCAN+rVV10": -1.51, "optB88-vdW": -1.41, "RPBE": -0.35, "range": "1.16 eV, 100% of their mean size (0.12 eV without RPBE)", "signs": "agree"}, "clean": {"rev-vdW-DF2": -1.87, "r²SCAN+rVV10": -2.05, "optB88-vdW": -1.85, "RPBE": -1.14}}, "rise_from_the_clean_face_eV": {"rev-vdW-DF2": 0.49, "r²SCAN+rVV10": 0.54, "optB88-vdW": 0.44, "RPBE": 0.79, "range": "0.35 eV, 62% of their mean size (0.10 eV without RPBE)", "signs": "agree"}, "in_rev-vdW-DF2": {"bonded": "N to 1 Mo (×2)", "bonded_on_the_clean_face": "N to 1 Mo (×2)", "bonds_to_the_slab_Å": {"N1–Mo(s)": [2.36], "N4–Mo(s)": [2.29]}, "own_bonds_Å": {"N1–H2": 1.03, "N1–H3": 1.03, "N1–N4": 1.46, "N4–H5": 1.03, "N4–H6": 1.03}, "bader_charge_e": 0.22, "bader_charges_e": {"N1": -0.71, "H2": 0.42, "H3": 0.4, "N4": -0.72, "H5": 0.42, "H6": 0.41}, "work_function_eV": {"the_layer_alone": 5.55, "with_it": 4.83}, "wavenumbers_cm-1": "110 155 197 291 380 470 554 951 1101 1122 1143 1359 1550 1570 3276 3304 3354 3383", "to_the_nearest_spectators_Å": ["H5–F(l) 2.20", "H6–F(l) 2.29", "H2–F(l) 2.51"], "structure_Å": "N1 0.00 0.00 1.33; H2 -0.44 -0.91 1.51; H3 0.62 0.20 2.13; N4 -1.05 1.02 1.26; H5 -1.96 0.62 1.52; H6 -0.82 1.78 1.91; Mo(s) 0.99 -0.23 -0.80; Mo(s) -0.92 1.61 -0.95; F(l) -3.56 1.66 0.42; F(l) 1.07 3.02 1.55; F(l) -2.59 -2.21 1.50"}, "run_times": ["a search for a fragment's layers with the learned potential PET-MAD (92 atoms): 2,393 s on 16 vCPUs (AMD EPYC).", "anneals by molecular dynamics, and relaxations with a learned potential, and not DFT (78 atoms): 131 s on one shared H100.", "relaxations with a learned potential, and not DFT, 2 runs (78 to 84 atoms): 1 to 2 s each on one shared H100.", "rev-vdW-DF2 relaxation of a slab in our DFT code, 10 runs (78 to 84 atoms): 88 to 418 s each on 16 vCPUs (AMD EPYC, Intel Xeon).", "rev-vdW-DF2 single point on a slab in our DFT code, with a search for lower electronic states, 3 runs (78 to 84 atoms): 23 to 538 s each on 16 vCPUs (AMD EPYC).", "a search for a fragment's poses with the learned potential PET-MAD (72 atoms): 180 s on 16 vCPUs (AMD EPYC).", "a search for a fragment's poses among spectators with the learned potential PET-MAD (84 atoms): 245 s on 16 vCPUs (AMD EPYC).", "r²SCAN+rVV10 single point on a slab in our DFT code, with a search for lower electronic states, 2 runs (78 to 84 atoms): 168 to 198 s each on 16 vCPUs (AMD EPYC).", "optB88-vdW single point on a slab in our DFT code, with a search for lower electronic states, 2 runs (78 to 84 atoms): 59 to 85 s each on 16 vCPUs (AMD EPYC).", "RPBE single point on a slab in our DFT code, with a search for lower electronic states, 2 runs (78 to 84 atoms): 56 to 67 s each on 16 vCPUs (AMD EPYC, Intel Xeon).", "rev-vdW-DF2 force constants of an adsorbate by finite differences in our DFT code (84 atoms): 928 s on 16 vCPUs (Intel Xeon)."]}